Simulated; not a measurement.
{"formula": "CsCN5", "space_group": "P2_1/c", "property": "surface energy and band edges", "of": {"face": "(1 0 -2)", "termination": "half a plane of N, with N at 0.20 Å beneath it as cut"}, "method": {"name": "r²SCAN on a slab, with HSE06 for the band edges that are marked so", "program": "dft", "known_error": "In our tests on ten faces, ionisation energies were on average 0.4 eV off in HSE06 and 0.8 in r²SCAN, and up to 1.1 and 1.7 too low (MgO), and seven faces' affinities 0.3 and 0.4 eV off on average, and up to 0.9 and 1.2; the surface energy is untested."}, "notes": ["The band edges are the crystal's own, and leave out the face's states in the gap.", "The cut leaves half of one plane on each side, and a face that ends in a whole plane can have very different values.", "The cut breaks 14.4 Cs–N (3.29 to 3.63 Å), 3.2 C–N (1.34 Å) and 3.2 N–N (1.33 Å) bonds per nm², for the two new faces together.", "The slab is bare and stoichiometric. A learned potential (PET-OMat) chose its cut and starting positions, from which r²SCAN relaxed it, with its middle held. A reconstruction may have been missed.", "The remaining notes are on the crystal's structure and ground state.", "The gap in r²SCAN is typically 20 to 30% too narrow, by our tests."], "caution": "Some of these results are doubtful; see the notes after them.", "structure": {"cell": {"a": 4.438, "b": 8.737, "c": 11.881, "beta": 93.81}, "sites": [["Cs", "4e", 0.0886, 0.0276, 0.1909], ["C", "4e", 0.2729, 0.6432, 0.0158], ["N", "4e", 0.0575, 0.5455, 0.9661], ["N", "4e", 0.3803, 0.6496, 0.1242], ["N", "4e", 0.3971, 0.1823, 0.9769], ["N", "4e", 0.4075, 0.7466, 0.952], ["N", "4e", 0.413, 0.2405, 0.8739]], "relaxed_in": "r²SCAN", "starting_structure": "a measured one from the Crystallography Open Database", "slab": {"atoms": 140, "thickness_A": 18.3, "surface_cell": {"a": 8.74, "b": 14.35, "gamma": 90.0}}}, "values": {"surface_energy_J_per_m2": 0.098, "ionisation_energy_eV": 5.47, "electron_affinity_eV": 3.05, "ionisation_energy_hse06_eV": 6.13, "electron_affinity_hse06_eV": 2.57, "gap_at_face_eV": 0.82, "filled_surface_states_above_valence_top_eV": 1.59, "tensile_surface_stress_averaged_over_directions_N_per_m": 0.3, "outer_atoms_move_out_from_slab_middle_A": {"N": 0.25}}, "ground_state": {"method": "r²SCAN", "program": "dft", "energy_above_hull_meV_per_atom": 244, "magnetic_order": "none"}, "notes_on_the_results": {"notes": ["Relaxing moves N atoms by up to 2.6 Å, so the values are of a face that has rearranged, and may no longer end as it was cut.", "The face is weakly bound and r²SCAN lacks long-range dispersion forces, so its surface energy may be too low.", "The face's states suggest that broken C–N and N–N bonds are left dangling, and a face that rebonds can have a far lower energy and other band edges."]}, "run_times": {"this_property": ["The learned potential PET-OMat, first guess at the structure, which DFT may not use (28 atoms): 13 s on 4 vCPUs (AMD EPYC).", "The learned potential PET-OMat, screening and relaxations of candidate slabs, 3 runs (at most 128 atoms): from 4.3 min (1 face) to 14 min (15 faces) on 16 vCPUs, summing to 23 min.", "r²SCAN relaxation in a fixed cell, 5 runs (cell with vacuum): from 38 s (56 atoms, 8 k-points, 8 steps) to 4.3 min (140 atoms, 6 k-points, 16 steps) on 16 vCPUs (Intel Xeon), summing to 11 min.", "r²SCAN single point, 8 runs: from 10 s (56 atoms, 3 k-points, cell with vacuum) to 91 s (140 atoms, 8 k-points, cell with vacuum) on 16 vCPUs (Intel Xeon), summing to 4.8 min.", "r²SCAN single point, 2 runs (28 atoms): 20 s (36 k-points) and 22 s (40 k-points) on 4 vCPUs (Intel Xeon).", "r²SCAN single point with band energies, 2 runs (cell with vacuum): 78 s (84 atoms, 10 k-points, bands at 26 k-points) and 3.1 min (140 atoms, 8 k-points, bands at 14 k-points) on 16 vCPUs (Intel Xeon).", "r²SCAN single point with band energies, 2 runs (28 atoms, bands at 1 k-point): 10 s (20 k-points) and 12 s (24 k-points) on 4 vCPUs (Intel Xeon).", "HSE06 single point with band energies (28 atoms, 24 k-points, bands at 4 k-points): 20 s on 16 vCPUs (Intel Xeon).", "HSE06 single point, 2 runs (cell with vacuum): 45 s (56 atoms, 3 k-points) and 3.4 min (84 atoms, 4 k-points) on 16 vCPUs (Intel Xeon).", "Together these used 13 vCPU-hours.", "These runs were for 3 cuts of its faces together."]}}